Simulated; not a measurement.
{"reaction": "[MnCl₄(H₂O)₂]⁻ + e⁻ ⇌ [MnCl₄]²⁻ + 2 H₂O", "what": "Reduction of Mn(III) with 4 × chloride, at a net charge of −1, to Mn(II), with no proton", "ligand": {"name": "chloride", "as_a_neutral_molecule": "HCl", "SMILES_without_its_movable_protons,_and_with_its_donors_numbered": "[Cl-:1]"}, "about": "An equilibrium in water at 25 °C and infinite dilution, of the sort that decides what wet etches, cleans and polishes dissolve and keep in solution. A complex here has one central atom, and is given in its lowest form found, with whatever number of bound waters that has. Ions and ligands are crossed to fill series, so many of these species would really precipitate, polymerise or react further, or form too slowly to be seen, and none of that is considered.", "series": ["Reduction of M(III) with 4 × chloride, at a net charge of −1, to M(II), with no proton", "Reduction of Mn(III) with 4 × L, at a net charge of −1, to Mn(II), with no proton", "Reduction of Mn(III) with n × chloride, at a net charge of +3 − n, to Mn(II), with no proton", "Reduction of Mn(III) with 4 × chloride, at a net charge of q, to Mn(II), with no proton"], "method": {"solvent": "There are two models of the water, both inside a continuum. The fuller one gives each solute 12 explicit outer waters, beyond any that are bound to its centre. The other has no outer waters. The continuum has no hydrogen bonds, and hydrates small or highly charged ions too weakly, so without outer waters a reaction that neutralises charge is often too favourable by many powers of ten.", "structures": "The learned potential OrbMol-v2, with a cheap continuum and corrections from DFT, searched the number of bound waters, the donors, the protons' places, the shape and the conformation. The lowest forms were then relaxed in B3LYP-D4 by PySCF, in C-PCM water with SMD's radii, with def2-SVP on H to F, def2-TZVP on heavier atoms (less the main groups' f functions), and diffuse functions on N, chalcogens and halogens. They were ranked by their free energy in ωB97M-V, the main method, less 8 kJ/mol for each bound water, which is our estimate of its gain from outer waters. The lowest was given outer waters, as were any close second and any likely form with one or two more bound waters, which may last only among outer ones. The lowest of those was then taken, by that method and the potential's vibrations, or by DFT's own where those were in doubt. It's used in every method. The model with no outer waters uses the form from which that cluster was begun, which needn't be its own lowest. Except under its clusters, a species is described below as it is with no outer waters.", "outer_waters": "The learned potential searched about 250 arrangements of the outer waters on that form, and B3LYP-D4 relaxed the whole of the likeliest cluster in which the solute keeps its protons and ligands. Its vibrations are from one-sided differences of DFT's forces, less the potential's estimate of their anharmonic error. A solute X has the chemical potential of X(H₂O)₁₂, less that of (H₂O)₁₂ at a twelfth of the liquid's concentration. One minimum so stands for the liquid's many arrangements. Bound waters may come off as it relaxes, which leaves more than 12 outer ones, and those further ones are subtracted at water's own chemical potential. The solute's conformation isn't searched again among the waters, so it may keep an inner hydrogen bond that they would really open. A free ligand, or an ion with only water's ligands, usually has the mean of two or three independent searches. Any CCSD(T) value with outer waters is ωB97M-V's, plus what CCSD(T) changes in the reaction without them, in which each proton is for this counted as H₃O⁺ less H₂O. There is none if a species has another form among the waters.", "free_energies": "All methods share the terms for nuclear motion: a rigid rotor with B3LYP-D4's unscaled harmonic vibrations, from differences of its forces, with Grimme's free-rotor entropy for modes under about 100 cm⁻¹. Small imaginary wavenumbers, which waters' nearly free turns often give, count as real. The terms include the spin's multiplicity and the symmetry number, which for a complex and its clusters is that of its donors on the nearest ideal polyhedron, halved if it's chiral and its ligand isn't. A linear complex has the whole molecule's, if that is larger. Other forms, conformers and orbital degeneracy aren't counted. Solutes are at 1 mol/L, and water is the pure liquid.", "stand_ins": "So it searched again, with a closed-shell element standing in for the centre, for the forms and outer waters of [MnCl₄(H₂O)₂]⁻, and for the forms and outer waters of [MnCl₄]²⁻. DFT relaxed both results with the real element, and the second was taken if it was clearly lower or a new form.", "energies": "Final energies are single points by PySCF, in the def2-TZVPD basis with density fitting, in SMD's continuum of water at 25 °C, with SMD18's radii for Br and I and at least 2 Å for each metal. Elements past Kr have def2's scalar-relativistic core potentials, and there is no other relativity, no spin–orbit coupling and no counterpoise correction. The second continuum is C-PCM, with 1.2 times the van der Waals radii (1.32 Å for H, and at least 2.4 Å for metals) and no surface tensions. The values in a vacuum are on the same structures. There most ions with two or more negative charges don't bind their last electrons, which only the basis holds in. Open shells are unrestricted. Several fillings of the centre's open shell were tried where its levels lie close.", "water": "With outer waters, a water molecule's chemical potential is the step from (H₂O)₁₂ to (H₂O)₁₃, by the means of about 16 searches of each. Without them, it's that of one molecule in the continuum, at 55.34 mol/L.", "protons": "With outer waters, the proton's chemical potential is calculated, as the step from (H₂O)₁₂ to H⁺(H₂O)₁₂. Without them it isn't calculated: its hydration free energy is −1112.5 kJ/mol, which Tissandier and colleagues derived from measurements (as given by Kelly, Cramer and Truhlar, J. Phys. Chem. B 111, 408).", "electrons": "The electron is at the standard hydrogen electrode, with H₂ gas at 1 bar calculated in the same method.", "properties": "Charges, spins and Wiberg's bond orders are of ωB97M-V's orbitals in SMD, in intrinsic atomic orbitals that are built on the free atoms' Hartree–Fock orbitals. The frontier levels are that calculation's too, where the lowest empty one is often a diffuse state, and the dipole is about the centre of mass.", "tests": "Of 464 species that were searched again with twice the starts, 13 came out over 14 kJ/mol lower with outer waters, which is 2.5 powers of ten in a constant, and 13 as much higher. The largest fall was 25 kJ/mol. Of 925 searches of outer waters on ions that had several, 1 ended over 25 kJ/mol above their middle one, or the lower of two. Such a stray is left out, but wouldn't be noticed in a complex with a ligand, which nearly always has only one. In 189 reactions with no outer waters, ωB97M-V/def2-QZVPPD was 2.9 kJ/mol from the main method on average (4.2% of their free energies' mean size). In 189 reactions with no outer waters, ωB97M-V by Psi4 was 0.9 kJ/mol from the main method on average (1.3% of their free energies' mean size).", "runs": "The runs below include those on rival forms, whose warnings needn't apply to the forms that are used."}, "results": [{"model": "with 12 outer waters", "equation": "[MnCl₄(H₂O)₂]⁻ + e⁻ ⇌ [MnCl₄]²⁻ + 2 H₂O", "known_error": "Against 76 potentials that were measured, or follow from measured constants, ωB97M-V's values with 12 outer waters were 0.20 V off on average (34% of their mean size), with a mean error of +0.12. The other methods' average misses were: PBE0-D3(BJ) 0.19, r²SCAN-D4 0.31, CCSD(T) 0.08 (on 12). Between like-charged cases that differ only in the ion or the ligand, the 104 changes were off by 35% of their measured mean size, and 96% of the 83 of 0.2 V or more had the right sign. Within one oxidation state, the 46 changes were off by 14% of their measured mean size, and 100% of the 35 of 0.2 V or more had the right sign. The check of ωB97M-V, whose marks were 0.3 V, 50% and 85%, was passed. For the 4 with this case's charges, the mean error was +0.44. For the 7 with this ion, the mean error was +0.19, with a standard deviation of 0.16. For the 6 with this ligand, the mean error was +0.02, with a standard deviation of 0.19.", "scatter": "Independent searches of one solute's outer waters scatter by about 6 kJ/mol, which here is a standard deviation of about 0.08 in the value.", "standard potential against the hydrogen electrode, in V": {"ωB97M-V": 1.4, "PBE0-D3(BJ)": 1.44, "r²SCAN-D4": 0.84}, "agreement": "The 3 methods agree in sign, and span 0.60, or 43% of ωB97M-V's value. They share the structures and the model of the water, whose errors aren't in that spread."}, {"model": "with no outer waters", "equation": "[MnCl₄(H₂O)₂]⁻ + e⁻ ⇌ [MnCl₄]²⁻ + 2 H₂O", "known_error": "Against 76 potentials that were measured, or follow from measured constants, ωB97M-V's values with no outer waters were 0.47 V off on average (83% of their mean size), with a mean error of +0.43. The other methods' average misses were: PBE0-D3(BJ) 0.36, r²SCAN-D4 0.27, LC-ωPBE-D3(BJ) 0.44, CCSD(T) 0.29 (on 12). Between like-charged cases that differ only in the ion or the ligand, the 104 changes were off by 29% of their measured mean size, and 99% of the 83 of 0.2 V or more had the right sign. Within one oxidation state, the 46 changes were off by 18% of their measured mean size, and 100% of the 35 of 0.2 V or more had the right sign. The check of ωB97M-V, whose marks were 0.3 V, 50% and 85%, was missed. For the 4 with this case's charges, the mean error was +0.18. For the 7 with this ion, the mean error was +0.57, with a standard deviation of 0.27. For the 6 with this ligand, the mean error was +0.51, with a standard deviation of 0.38.", "standard potential against the hydrogen electrode, in V": {"ωB97M-V": 1.59, "PBE0-D3(BJ)": 1.3, "r²SCAN-D4": 0.8, "LC-ωPBE-D3(BJ)": 1.49}, "agreement": "The 4 methods agree in sign, and span 0.79, or 50% of ωB97M-V's value. They share the structures and the model of the water, whose errors aren't in that spread.", "in_another_continuum": {"ωB97M-V in C-PCM": 1.66}}], "free_energy's_parts_kJ_per_mol, with H₂ as the reductant": {"ωB97M-V energy in a vacuum": 1543.8, "ωB97M-V SMD solvation": -505.5, "the protons' cited hydration": -1112.5, "B3LYP-D4 nuclear motion, with spin and symmetry": -79.2, "total with no outer waters": -153.4, "ωB97M-V change to the model with outer waters": 18.4, "total with 12 outer waters": -134.9}, "species": [{"species": "[MnCl₄(H₂O)₂]⁻", "spin": "quintet", "spins_tried": ["quintet"], "ωB97M-V_⟨S²⟩": 6.121, "coordination_number": 6, "shape": "octahedral", "opposite_each_other": ["Cl and Cl", "Cl and Cl", "H₂O and H₂O"], "bonds_to_the_centre": [{"donor": "Cl", "B3LYP-D4_lengths_Å": [2.321, 2.325, 2.327, 2.327], "ωB97M-V_bond_orders": [0.47, 0.46, 0.46, 0.46]}, {"donor": "H₂O", "B3LYP-D4_lengths_Å": [2.328, 2.329], "ωB97M-V_bond_orders": [0.12, 0.12]}], "ωB97M-V_charges_e": {"Mn": 1.43, "Cl, on average": -0.64, "H₂O, on average": 0.06}, "ωB97M-V_spin_on_the_centre": 4.07, "most_positive_proton": {"on": "O", "ωB97M-V_charge_e": 0.423, "B3LYP-D4_bond_length_Å": 0.971}, "ωB97M-V_levels_eV": {"highest filled": -9.303, "lowest empty": -2.04}, "ωB97M-V_dipole_D": 2.91, "ωB97M-V_SMD_solvation_energy_kJ_per_mol": -248.4, "B3LYP-D4_zero_point_energy_kJ_per_mol": 138.5, "symmetry_number": 8, "searched": {"relaxations by the learned potential": 352, "constitutions ranked by DFT": 10, "forms that DFT began to relax": 18}, "other_forms": [{"form": "[MnCl₄(H₂O)]⁻", "spin": "quintet", "shape": "square pyramidal", "donors": {"Cl": 4, "H₂O": 1}, "free_energy_above_it_with_no_outer_waters_kJ_per_mol": {"ωB97M-V": -0.1, "PBE0-D3(BJ)": -5.9, "r²SCAN-D4": -2.9, "LC-ωPBE-D3(BJ)": -6.1}}], "B3LYP-D4_harmonic_wavenumbers_cm⁻¹": "64 85 105 108 126 130 148 157 163 165 170 191 204 218 277 319 320 423 439 506 528 1572 1579 3750 3752 3828 3830", "B3LYP-D4_atoms_Å": "Mn 0.000 0.000 0.000; Cl -1.922 -0.853 -0.983; Cl -1.299 1.287 1.438; Cl 1.925 1.003 0.839; Cl 1.304 -1.432 -1.287; O -0.011 1.665 -1.627; O 0.039 -1.633 1.659; H -0.906 1.990 -1.819; H 0.067 -1.244 2.549; H 0.480 2.446 -1.323; H 0.840 -2.179 1.600", "its_clusters_with_outer_waters": [{"hydrogen_bonds_given_to_the_outer_waters": 4, "hydrogen_bonds_taken_from_them": 9, "ωB97M-V_charge_on_them_e": -0.09, "B3LYP-D4_bonds_to_the_centre_Å": {"Cl": [2.291, 2.34, 2.347, 2.383], "H₂O": [2.269, 2.279]}, "ωB97M-V_chemical_potential_less_that_with_no_outer_waters_kJ_per_mol": 2.5}], "the_first_cluster's_B3LYP-D4_atoms_Å": "Mn 0.000 0.000 0.000; Cl -1.815 -0.782 -1.253; Cl -1.568 0.940 1.529; Cl 1.810 0.852 1.228; Cl 1.459 -0.973 -1.474; O -0.008 1.961 -1.141; O 0.011 -1.888 1.276; H -0.834 2.076 -1.674; H -0.813 -1.966 1.825; H 0.009 2.766 -0.556; H 0.739 -1.872 1.950; O -2.934 3.495 0.124; H -3.764 3.843 0.484; H -2.733 2.695 0.651; O 0.975 3.536 2.802; H 0.427 3.132 3.504; H 1.344 2.754 2.345; O -2.462 2.295 -2.348; H -2.789 2.765 -1.548; H -2.728 1.370 -2.210; O -0.532 1.642 4.452; H -1.280 2.009 4.950; H -0.895 1.449 3.563; O 1.832 -1.707 3.306; H 2.154 -0.833 3.026; H 1.109 -1.508 3.955; O -0.193 4.240 0.350; H -1.170 4.202 0.378; H 0.105 4.060 1.270; O 0.173 -4.320 0.005; H 0.189 -3.447 0.471; H 0.328 -4.977 0.700; O -2.483 -3.960 -0.635; H -2.414 -3.015 -0.863; H -1.547 -4.210 -0.435; O -2.193 -1.969 2.862; H -2.788 -2.698 2.542; H -2.587 -1.140 2.543; O -0.348 -1.177 4.891; H -1.041 -1.502 4.278; H -0.416 -0.199 4.844; O 2.136 2.403 -2.867; H 2.036 3.340 -3.089; H 1.385 2.214 -2.258; O -3.633 -4.016 1.839; H -4.585 -3.858 1.744; H -3.274 -4.015 0.913"}, {"species": "[MnCl₄]²⁻", "spin": "sextet", "spins_tried": ["sextet"], "ωB97M-V_⟨S²⟩": 8.755, "coordination_number": 4, "shape": "tetrahedral", "bonds_to_the_centre": [{"donor": "Cl", "B3LYP-D4_lengths_Å": [2.403, 2.403, 2.403, 2.403], "ωB97M-V_bond_orders": [0.31, 0.31, 0.31, 0.31]}], "ωB97M-V_charges_e": {"Mn": 1.25, "Cl, on average": -0.81}, "ωB97M-V_spin_on_the_centre": 4.74, "ωB97M-V_levels_eV": {"highest filled": -8.874, "lowest empty": 0.763}, "ωB97M-V_dipole_D": 0.01, "ωB97M-V_SMD_solvation_energy_kJ_per_mol": -692.3, "B3LYP-D4_zero_point_energy_kJ_per_mol": 8.7, "B3LYP-D4_symmetric_stretch_of_the_bonds_to_the_centre_cm⁻¹": 237, "symmetry_number": 12, "searched": {"relaxations by the learned potential": 704, "constitutions ranked by DFT": 14, "forms that DFT began to relax": 9}, "B3LYP-D4_harmonic_wavenumbers_cm⁻¹": "71 74 94 96 97 237 260 260 261", "B3LYP-D4_atoms_Å": "Mn 0.000 0.000 0.000; Cl 0.944 -2.207 0.111; Cl -0.505 0.773 2.218; Cl 1.578 1.494 -1.025; Cl -2.017 -0.056 -1.306", "its_clusters_with_outer_waters": [{"hydrogen_bonds_given_to_the_outer_waters": 0, "hydrogen_bonds_taken_from_them": 8, "ωB97M-V_charge_on_them_e": -0.41, "B3LYP-D4_bonds_to_the_centre_Å": {"Cl": [2.377, 2.404, 2.406, 2.42]}, "ωB97M-V_chemical_potential_less_that_with_no_outer_waters_kJ_per_mol": -4.2}], "the_first_cluster's_B3LYP-D4_atoms_Å": "Mn 0.000 0.000 0.000; Cl 0.367 -2.164 0.913; Cl -0.282 1.597 1.775; Cl 1.858 0.516 -1.463; Cl -2.019 0.041 -1.309; O 2.733 1.529 2.871; H 3.270 2.075 2.238; H 1.810 1.612 2.556; O -1.294 -3.574 -4.414; H -2.218 -3.620 -4.700; H -1.111 -2.610 -4.318; O -0.654 -0.900 -4.065; H -1.065 -0.564 -3.242; H -0.933 -0.276 -4.752; O 4.222 2.942 1.081; H 4.575 2.170 0.581; H 3.550 3.323 0.471; O 3.183 -1.179 2.288; H 2.348 -1.470 1.875; H 3.038 -0.228 2.492; O 2.300 3.658 -0.836; H 1.390 3.937 -0.551; H 2.187 2.707 -1.039; O -1.448 3.061 -2.394; H -1.725 2.187 -2.055; H -0.697 2.850 -3.002; O 2.445 4.477 -3.458; H 2.008 5.338 -3.548; H 2.437 4.286 -2.487; O -0.289 4.194 -0.164; H -0.731 3.826 -0.971; H -0.380 3.482 0.499; O 4.926 0.630 -0.327; H 5.475 0.794 -1.109; H 4.033 0.460 -0.686; O 2.979 2.365 5.485; H 2.893 3.330 5.477; H 2.885 2.099 4.539; O 0.711 2.365 -3.976; H 1.063 1.685 -3.372; H 1.329 3.127 -3.869"}], "run_times": ["a search by a learned potential (OrbMol-v2, with a cheap continuum), with single points and forces by B3LYP-D4 in C-PCM water in PySCF, 2 runs (11 atoms): 151 to 209 s each on 8 vCPUs (AMD EPYC).", "relaxation of the likeliest forms by B3LYP-D4 in C-PCM water, in PySCF, 6 runs (5 to 11 atoms): 33 to 625 s each on 8 vCPUs (AMD EPYC).", "a search by a learned potential (OrbMol-v2, with a cheap continuum and a closed-shell stand-in for the centre), with single points and forces by B3LYP-D4 in C-PCM water in PySCF, 2 runs (11 atoms): 157 to 181 s each on 8 vCPUs (AMD EPYC).", "a search by a learned potential (OrbMol-v2, with a cheap continuum), with single points by B3LYP-D4 in C-PCM water in PySCF, 2 runs (3 to 11 atoms): 18 to 99 s each on 8 vCPUs (AMD EPYC, Intel Xeon).", "relaxation of the likeliest forms by B3LYP-D4 in C-PCM water, in PySCF (3 atoms): 17 s on 4 vCPUs (AMD EPYC).", "vibrations by B3LYP-D4 in C-PCM water, in PySCF, 3 runs (2 to 5 atoms): 5 to 104 s each on 4 vCPUs (AMD EPYC).", "def2-TZVPD single points in PySCF, in four functionals in SMD water, and in ωB97M-V also in C-PCM and a vacuum, 8 runs (2 to 11 atoms): 5 to 442 s each on 4 vCPUs (AMD EPYC, Intel Xeon).", "vibrations by B3LYP-D4 in C-PCM water, in PySCF, 2 runs (8 to 11 atoms): 98 to 164 s each on 16 vCPUs (AMD EPYC).", "a search of outer waters by a learned potential (OrbMol-v2, with a cheap continuum), 2 runs (41 to 47 atoms): 348 to 762 s each on 32 vCPUs (AMD EPYC, Intel Xeon).", "relaxation with outer waters by B3LYP-D4 in C-PCM water, in PySCF, 4 runs (41 to 47 atoms): 917 to 1,466 s each on 16 vCPUs (AMD EPYC, Intel Xeon).", "a search of outer waters by a learned potential (OrbMol-v2, with a cheap continuum), with a closed-shell stand-in for the centre, 2 runs (41 to 47 atoms): 565 to 2,065 s each on 32 vCPUs (AMD EPYC).", "vibrations with outer waters by B3LYP-D4 in C-PCM water, in PySCF, 5 runs (41 to 47 atoms): 1,252 to 1,956 s each on 32 vCPUs (AMD EPYC, Intel Xeon).", "def2-TZVPD single points in PySCF, in three functionals in SMD water, 2 runs (41 to 47 atoms): 721 to 1,239 s each on 16 vCPUs (AMD EPYC).", "a search by a learned potential (OrbMol-v2, with a cheap continuum and a closed-shell stand-in for the centre), with single points by B3LYP-D4 in C-PCM water in PySCF (11 atoms): 49 s on 8 vCPUs (AMD EPYC).", "a search for forms with more bound waters by a learned potential (OrbMol-v2, with a cheap continuum), with single points by B3LYP-D4 in C-PCM water in PySCF (11 atoms): 49 s on 8 vCPUs (AMD EPYC).", "relaxation by B3LYP-D4 in C-PCM water, in PySCF (2 atoms): 17 s on 4 vCPUs (AMD EPYC)."]}